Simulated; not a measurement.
{"formula": "Mn2Pt3Cu", "space_group": "Pmmm", "property": "orbital make-up of the electronic states", "method": {"name": "r²SCAN, with Löwdin's projections of the states", "program": "our DFT code", "known_error": "In our tests on 61 crystals, our DFT code and VASP agreed within 0.05 eV on a centre and 1 point on a share nine times in ten, but another choice of orbitals often changes a share by 10 to 60% of itself, and typically moves a centre by 0.1 eV, or by 0.3 for an early metal's d and 0.7 for a metal's p."}, "notes": ["Our DFT code projects the states on free atoms' orbitals, made orthogonal by Löwdin's method, and our own script averages over energy, so counts and shares are approximate.", "A shell's centre is the mean energy of the middle 80% of its filled states, over all its element's atoms, and its marks are the means around their 10% and 90% points. Its count includes its share of the bonds, so a formally empty shell has one too.", "Energies are from the Fermi level, and states are counted down to −12 eV. A shell may have gaps between its marks, so its centre is a mean and needn't be a level. Weight in a distant band can pull a mark far out, and the centre too.", "Densities of states are of both spins, and are converged to about 5%, except beside narrow peaks and in dips. Those at the Fermi level are averaged over about 0.1 eV, so beside a steep edge they take in its tail.", "The rest of the states lies in shells that aren't named, such as most elements' outer s, or in no orbital, as between the atoms. Most metals' empty p shells aren't projected on, so their neighbours' counts and shares take in part of that weight.", "These states are calculated without spin–orbit coupling, which would split Pt 5d.", "The remaining notes are on the crystal's structure and ground state.", "r²SCAN can give a metal moments that are too large, or that the real one lacks, and can choose the wrong order.", "r²SCAN's large moments on Mn made several metals' volumes over 5% too large in our tests."], "caution": "The crystal's structure or ground state is in some doubt; see the notes after the results.", "structure": {"cell": {"a": 2.806, "b": 3.65, "c": 8.369}, "sites": [["Mn", "2q", 0, 0, 0.1735], ["Pt", "1f", 0.5, 0.5, 0], ["Pt", "2t", 0.5, 0.5, 0.3363], ["Cu", "1c", 0, 0, 0.5]], "relaxed_in": "r²SCAN", "starting_structure": "a calculated one from the Alexandria database"}, "values": {"filled_shells": {"Mn 3d": {"electrons_per_atom": 5.5, "centre_eV": -3.1, "lower_mark_eV": -5.2, "upper_mark_eV": -1.1}, "Pt 5d": {"electrons_per_atom": 9.1, "centre_eV": -3.36, "lower_mark_eV": -5.5, "upper_mark_eV": -1.0}, "Cu 3d": {"electrons_per_atom": 9.7, "centre_eV": -2.3, "lower_mark_eV": -4.2, "upper_mark_eV": -1.0}}, "states_at_the_fermi_level_per_eV_per_atom": 0.34, "mean_states_per_eV_per_atom_in_ranges_from_the_fermi_level": {"−1.5 to 0 eV": 1.05, "−0.3 to 0 eV": 0.4, "0 to 0.3 eV": 0.28, "0 to 1.5 eV": 0.26}, "shares_at_the_fermi_level_percent": {"Pt 5d": 39, "Mn 3d": 19, "Cu 3d": 9, "the rest": 33}, "states_at_the_fermi_level_per_eV_per_atom_of_its_element": {"Mn 3d": 0.19, "Pt 5d": 0.26, "Cu 3d": 0.18}}, "ground_state": {"method": "r²SCAN", "program": "our DFT code", "energy_above_hull_meV_per_atom": 0, "magnetic_order": "antiferromagnetic"}, "notes_on_the_results": {"notes": ["Within 1.5 eV of the Fermi level the density of states, per eV and atom and averaged over about 0.1 eV, is highest (1.74) at the lower end of that range. Within 1.5 eV of the Fermi level it is lowest (0.14) at +0.65 eV.", "The remaining notes are on the crystal's structure and ground state.", "The crystal's relaxation began in space group P4/mmm with 6 atoms in the primitive cell, and didn't keep that symmetry.", "Against the structure on which the magnetic orders were first compared, the lowest one's relaxation strains the crystal by up to 14.9%."]}, "run_times": {"this_property": ["Our DFT code, r²SCAN single point with density of states (12 atoms, 490 k-points, 3,042-point k-mesh for the density of states, spin-polarised): 1.7 min on 16 vCPUs (AMD EPYC)."]}}